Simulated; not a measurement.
{"formula": "VW2Al", "space_group": "P4_2/mmc", "property": "relaxed structure and formation energy", "method": {"name": "r²SCAN", "program": "our DFT code", "known_error": "On alloys and other crystals with few anions or none in our tests, it missed measured formation enthalpies by 0.05 eV per atom and volumes by 1.5% on average. Its competing phases and elements may have used any of our builds. Put on one zero, their energies agreed within 0.13 meV per atom in nine of ten, but about one magnetic run in fifty ended in another state."}, "notes": ["A learned potential took the relaxation's first steps, and DFT finished it. No distortion of lower symmetry was looked for, except any that an order of spins or orbitals brings, so the crystal may be unstable against one.", "In our tests the cohesive energies of 22 transition metals missed by 0.4 eV per atom on average, and a compound carries its elements' errors in proportion.", "The states at the Fermi level are averaged over about 0.1 eV.", "The formation energy is relative to bcc V, bcc W and fcc Al."], "values": {"formation_energy_eV_per_atom": -0.141, "energy_above_hull_meV_per_atom": 40, "cohesive_energy_eV_per_atom": 6.19, "band_gap_eV": 0.0, "states_at_fermi_level_per_eV_per_atom": 0.39, "unenhanced_sommerfeld_coefficient_mJ_per_K2_per_mol_of_atoms": 0.92, "density_g_per_cm3": 12.45, "volume_Å3_per_atom": 14.85, "magnetic_order": "none", "formation_energy_with_spin_orbit_eV_per_atom": -0.13, "band_gap_with_spin_orbit_eV": 0.0, "states_at_fermi_level_with_spin_orbit_per_eV_per_atom": 0.38, "dimensions_of_bonding": 3, "is_polar": false, "nearest_neighbours_Å": {"V–V": 2.41, "W–W": 2.48, "W–Al": 2.71}, "neighbours": {"V": "2 V at 2.41 Å (180° apart), 4 Al at 2.76 Å and 8 W at 3.03 Å", "W": "6 W (1 at 2.48, 1 at 2.49 and 4 at 2.98 Å), 4 Al (2 at 2.71 and 2 at 2.78 Å) and 4 V at 3.03 Å", "Al": "8 W (4 at 2.71 and 4 at 2.78 Å) and 4 V at 2.76 Å [icosahedron]"}, "lowest_mixture_of_other_formulas": [{"formula": "VAl", "space_group": "P2_1/m", "share_of_atoms": 0.333, "formation_energy_eV_per_atom": -0.351, "structure_is_from": "OQMD"}, {"formula": "VW7", "space_group": "P4/mmm", "share_of_atoms": 0.333, "formation_energy_eV_per_atom": -0.056, "structure_is_from": "OQMD"}, {"formula": "VW5Al2", "space_group": "P-4m2", "share_of_atoms": 0.333, "formation_energy_eV_per_atom": -0.137, "structure_is_from": "OQMD"}], "energy_above_that_mixture_meV_per_atom": 40}, "structure": {"cell": {"a": 4.968, "c": 4.814}, "sites": [["V", "2e", 0, 0, 0.25], ["W", "4k", 0.2493, 0.5, 0.5], ["Al", "2c", 0, 0.5, 0]], "relaxed_in": "r²SCAN", "before_relaxation": {"source": "a calculated one from the Open Quantum Materials Database", "space_group": "P4_2/mmc", "cell": {"a": 5.003, "c": 4.82}, "sites": [["V", "2e", 0, 0, 0.25], ["W", "4k", 0.2491, 0.5, 0.5], ["Al", "2c", 0, 0.5, 0]]}}, "notes_on_the_results": {"notes": ["The values with spin–orbit coupling rest on a further run, with no atom moved. All the others leave it out. In our tests on six compounds, our DFT code and VASP differed by 0.01 eV per atom on average in the coupling's effect on the formation energy. The coupling's change in the states at the Fermi level is only rough, above all near a band's edge, since its tetrahedra aren't corrected for the bands' curvature.", "The hull is built from a list of measured and predicted phases of these elements, in the same method. Most of those were relaxed by a learned potential and then loosely by DFT, which in a few left the potential's cell as it was. Where a further search of such a phase's structure and magnetic order ended lower and lowers the hull, that result counts.", "Another structure of this formula, one from OQMD in space group Ama2, lies 22 meV per atom below the crystal. That structure has a formation energy of −0.163 eV per atom and 14.8 Å³ per atom, and is listed with 8 atoms in its primitive cell. On its own mesh of k-points, that structure's gap is zero in r²SCAN.", "No lower state came from starting with parallel or opposed spins."]}, "run_times": {"relaxation_and_ground_state": ["The learned potential PET-OMat, first guess at the structure, which DFT may not use (8 atoms): 7 s on 4 vCPUs (Intel Xeon).", "Our DFT code, r²SCAN single point, 11 runs: from 3 s (8 atoms, 250 k-points, light settings) to 36 s (16 atoms, 128 k-points, spin-polarised, light settings) on 4 vCPUs, summing to 2.9 min.", "Our DFT code, r²SCAN single point (16 atoms, 128 k-points, spin-polarised, light settings): 13 s on 16 vCPUs (Intel Xeon).", "Our DFT code, r²SCAN relaxation (8 atoms, 320 k-points, 5 steps): 14 s on 4 vCPUs (Intel Xeon).", "Our DFT code, r²SCAN single point with band energies (8 atoms, 360 k-points, bands at 186 k-points): 18 s on 4 vCPUs (Intel Xeon).", "Our DFT code, r²SCAN single point with density of states (8 atoms, 192 k-points, 1,536-point k-mesh for the density of states): 12 s on 4 vCPUs (Intel Xeon).", "Our DFT code, r²SCAN+SOC single point with density of states (8 atoms, 192 k-points, 1,536-point k-mesh for the density of states): 17 s on 16 vCPUs (Intel Xeon).", "Together these used 23 vCPU-minutes."]}}